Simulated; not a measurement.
{"formula": "Ba2La3Si3O12F", "space_group": "P6_3/m", "property": "lattice thermal conductivity", "of": {"temperature_K": 300}, "method": {"name": "the phonons' Boltzmann equation with three-phonon, four-phonon and isotope scattering, and wave-like tunnelling between branches, on forces from r²SCAN", "program": "The DFT code, phono3py 4.13 and FourPhonon 1.3, with our own scripts for the force constants", "known_error": "In our test of r²SCAN near 300 K on 44 crystals that are bonded in three dimensions, it lay typically 13% above single crystals' measured values and 50% above polycrystals', and one in ten was off by a factor of 2."}, "notes": ["The crystal is taken as perfectly ordered, and any mixing of its elements on one kind of site, as in a solid solution, would usually lower the conductivity, and greatly if their masses differ widely.", "The conductivity is a mean over directions, for the perfect lattice as it is at 0 K, whether or not that survives to this temperature.", "The force constants were fitted to the forces in 34 randomly displaced supercells, with Born charges found by perturbation theory with r²SCAN.", "The strongest bonds set the cubic forces' share, which says little of a loosely held atom.", "The carriers' medians are weighted by the heat that each mode carries, and that of the free path needn't be the product of the other two. These medians follow whichever modes still carry the heat, so more scattering can raise them.", "Branches are counted from the lowest at each wavevector.", "The phonons' mesh has 125 wavevectors, and a listed mode's share of the heat is that of all its equivalent wavevectors together. The modes nearest Γ also stand for the longer waves that the mesh misses, so their shares, and those of the lowest frequencies, depend on the mesh.", "Tunnelling between branches is in the conductivity, and is left out of the shares of the heat and of the medians.", "The grains' walls are taken to scatter every phonon. The values by axis within one grain have the bulk crystal's tunnelling.", "An element's sites are numbered in the order in which the structure lists them.", "Wavevectors q are in the reciprocal axes of the conventional cell.", "The remaining notes are on the crystal's structure and ground state.", "The gap in r²SCAN is typically 20 to 30% too narrow, by our tests."], "structure": {"cell": {"a": 9.937, "c": 7.395}, "sites": [["Ba", "4f", "1/3", "2/3", 0.0029], ["La", "6h", 0.2566, 0.0071, 0.25], ["Si", "6h", 0.0193, 0.638, 0.25], ["O", "6h", 0.0906, 0.5211, 0.25], ["O", "6h", 0.457, 0.2882, 0.25], ["O", "12i", 0.0866, 0.7555, 0.0752], ["F", "2a", 0, 0, 0.25]], "relaxed_in": "r²SCAN", "starting_structure": "a calculated one from the Open Quantum Materials Database"}, "values": {"conductivity_W_per_m_K": 2.6, "conductivity_by_axis_W_per_m_K": {"a": 2.6, "b": 2.6, "c": 2.6}, "isotopically_pure_conductivity_W_per_m_K": 2.6, "conductivity_in_100_nm_grains_W_per_m_K": 1.8, "conductivity_by_axis_within_one_100_nm_grain_W_per_m_K": {"a": 1.7, "b": 1.7, "c": 1.9}, "frequency_below_which_heat_is_carried_in_100_nm_grains_cm-1": {"50%": 49, "90%": 162}, "percent_of_heat_by_the_lowest_three_branches_in_100_nm_grains": 68, "lattice_thermal_diffusivity_mm2_per_s": 1.3, "isochoric_heat_capacity_MJ_per_m3_K": 2.06, "heat_carriers": {"median_free_path_nm": 46, "median_speed_km_per_s": 2.7, "median_lifetime_ps": 16, "percent_of_heat_capacity_that_carries_half_the_heat": 0.36}, "frequency_below_which_heat_is_carried_cm-1": {"50%": 44, "90%": 121}, "percent_of_heat_by_frequency_cm-1": {"0 to 25": 19, "25 to 50": 47, "50 to 75": 17, "75 to 100": 5, "100 to 125": 4, "125 to 150": 2, "150 to 175": 1, "175 to 200": 1, "200 to 225": 0, "over 225": 5}, "percent_of_heat_by_branch": {"1": 32, "2": 30, "3": 17, "4": 2, "5": 0, "6": 0, "7 to 126": 18}, "modes_that_carry_the_most_heat": [{"branch": 3, "at": "q = (1/5, 0, 0)", "equivalent_wavevectors": 6, "frequency_cm-1": 44, "speed_km_per_s": 5.5, "lifetime_ps": 17, "percent_of_heat": 11.9}, {"branch": 1, "at": "q = (1/5, 0, 0)", "equivalent_wavevectors": 6, "frequency_cm-1": 23, "speed_km_per_s": 2.8, "lifetime_ps": 55, "percent_of_heat": 10.3}, {"branch": 2, "at": "q = (1/5, 0, 0)", "equivalent_wavevectors": 6, "frequency_cm-1": 23, "speed_km_per_s": 2.9, "lifetime_ps": 46, "percent_of_heat": 9.0}, {"branch": 1, "at": "q = (1/5, 0, 1/5)", "equivalent_wavevectors": 12, "frequency_cm-1": 35, "speed_km_per_s": 2.7, "lifetime_ps": 22, "percent_of_heat": 7.6}, {"branch": 2, "at": "q = (1/5, 0, 1/5)", "equivalent_wavevectors": 12, "frequency_cm-1": 37, "speed_km_per_s": 3.0, "lifetime_ps": 15, "percent_of_heat": 6.2}, {"branch": 2, "at": "q = (0, 0, 1/5)", "equivalent_wavevectors": 2, "frequency_cm-1": 27, "speed_km_per_s": 2.9, "lifetime_ps": 41, "percent_of_heat": 3.7}, {"branch": 1, "at": "q = (0, 0, 1/5)", "equivalent_wavevectors": 2, "frequency_cm-1": 27, "speed_km_per_s": 2.9, "lifetime_ps": 41, "percent_of_heat": 3.7}, {"branch": 1, "at": "q = (1/5, 1/5, 1/5)", "equivalent_wavevectors": 12, "frequency_cm-1": 46, "speed_km_per_s": 2.4, "lifetime_ps": 13, "percent_of_heat": 2.7}], "heat_capacity_weighted_anharmonic_linewidth_percent_of_frequency": 2.5, "cubic_forces_at_classical_thermal_displacements_percent_of_harmonic": 14, "four_phonon_percent_of_heat_carrying_phonons_scattering": 7, "tunnelling_percent_of_conductivity": 16}, "ground_state": {"method": "r²SCAN", "program": "dft", "energy_above_hull_meV_per_atom": 0, "magnetic_order": "none"}, "notes_on_the_results": {"notes": ["The conductivity would be 7% higher without four-phonon scattering, and unchanged in the relaxation-time approximation.", "Our own correction for the longest sound waves, which phono3py's mesh samples poorly, gives 19% of the conductivity.", "Tunnelling isn't calculated again for the mean values without four-phonon scattering, with one isotope of each element and in grains, but is held at 0.41 W/(m K).", "By the fitted force constants, the lowest optical mode at Γ is 64 cm⁻¹, with 63% of its kinetic energy on Ba, 18% on O (10% on O3) and 16% on La; and the lowest mode of the waves that double the cell, at M, is 51 cm⁻¹, moving the atoms mostly perpendicular to c, with 51% of its kinetic energy on La, 26% on Ba and 15% on O.", "A separate calculation of its harmonic spectrum, by frozen waves, found no imaginary mode at its own wavevectors."]}, "run_times": {"this_property": ["Drawing of randomly displaced supercells: 3 s on 4 vCPUs (Intel Xeon).", "r²SCAN single point, 38 runs: from 15 s (126 atoms, 2 k-points) to 48 s (210 atoms, 2 k-points) on 16 vCPUs, summing to 17 min.", "r²SCAN DFPT permittivity and Born charges with their ground state (42 atoms, 3×3×3 k-mesh, further k-points of its own for the field's response): 28 s on 16 vCPUs (AMD EPYC).", "phono3py and FourPhonon, phonon Boltzmann transport with three-phonon scattering and randomly sampled four-phonon processes, after a fit of force constants to given forces (42 atoms, 125 three-phonon q-points): 5.4 min on 16 vCPUs (AMD EPYC).", "Together these used 6.1 vCPU-hours."]}}